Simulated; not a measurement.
{"formula": "Sr4P2Se", "space_group": "Fd-3m", "property": "spin–orbit splittings at the band edges", "method": {"name": "r²SCAN with spin–orbit coupling", "program": "dft", "known_error": "In our tests on 11 semiconductors with no atom heavier than tellurium, r²SCAN's split-off energies were typically 5% under the measured ones (in Carrier and Wei, arXiv:cond-mat/0403409), while its gaps are usually too narrow, and its spin splittings have had only one test against measurement (Sakano et al., arXiv:1205.3005)."}, "notes": ["The bands, and so the gap, were made self-consistent with spin–orbit coupling, with no atom moved.", "The crystal has an inversion, which with time reversal keeps every level twofold, so no band's spins are split.", "The remaining notes are on the crystal's structure and ground state.", "The gap in r²SCAN+rVV10 is typically 20 to 30% too narrow, by our tests."], "structure": {"origin_choice": 2, "cell": {"a": 12.725}, "sites": [["Sr", "32e", 0.2363, 0.2363, 0.2363], ["P", "16c", 0, 0, 0], ["Se", "8b", 0.375, 0.375, 0.375]], "relaxed_in": "r²SCAN+rVV10", "starting_structure": "a calculated one from the Alexandria database"}, "values": {"r²SCAN_gap_without_the_coupling_eV": 1.47, "r²SCAN_gap_with_the_coupling_eV": 1.47, "valence_top_at": "Γ", "conduction_bottom_at": "Γ", "valence_spin_splitting_meV": 0, "valence_spin_splitting_coefficient_α_eV_Å": 0, "conduction_spin_splitting_meV": 0, "conduction_spin_splitting_coefficient_α_eV_Å": 0}, "ground_state": {"method": "r²SCAN+rVV10", "program": "dft", "energy_above_hull_meV_per_atom": 95, "magnetic_order": "none"}, "notes_on_the_results": {"notes": ["Without the coupling, neither edge is a threefold level that lies clear of the other bands, so no split-off energy is given."]}, "run_times": {"this_property": ["r²SCAN single point, 2 runs (14 atoms): 10 s (16 k-points) and 15 s (5×5×5 k-mesh) on 4 vCPUs (AMD EPYC).", "r²SCAN single point with band energies, 2 runs (14 atoms, 16 k-points): 17 s (bands at 12 k-points) and 20 s (bands at 22 k-points) on 4 vCPUs (AMD EPYC).", "r²SCAN+SOC single point with band energies (14 atoms, 16 k-points, with a search for the band edges over many further k-points): 13 s on 16 vCPUs (AMD EPYC).", "Together these used 7.6 vCPU-minutes."]}}